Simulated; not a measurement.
{"formula": "K2Ce2VS6", "space_group": "C2/m", "property": "effective masses", "method": {"name": "r²SCAN+rVV10 without spin–orbit coupling or phonons, as the bare bands' conductivity masses, averaged over each edge's carriers at 300 K", "program": "The DFT code and BoltzTraP2 26.3.1"}, "notes": ["A carrier's mass is the harmonic mean over directions.", "The distance to the next band is the least at one k-point, among the states within 0.1 eV of the edge.", "A density-of-states mass is that of one band with both spins which would hold as many carriers.", "The moments are held in their order, which a real crystal may have lost at 300 K. Another order, even of nearly the same energy, can halve or double a heavy mass.", "Values are capped at 50 mₑ. A heavier mass is only rough, and the interpolation's noise can make it far too light.", "Coordinates of k are in the reciprocal axes of the conventional cell.", "The remaining notes are on the crystal's structure and ground state.", "r²SCAN leaves the 4f electron of trivalent Ce at the Fermi level, which can make an insulator a metal. A partly filled 4f shell has several states in r²SCAN, and a calculation can end in one that is up to 0.1 eV per atom above the lowest.", "Beside the open 4f shell of trivalent Ce, Eu or Yb, the gap in r²SCAN+rVV10 usually opens at the 4f levels, and was 4 to 8 times too narrow in our tests on five oxides.", "r²SCAN+rVV10 can choose the wrong magnetic order, or give one to a crystal that really has none."], "caution": "Some of these results are doubtful; see the notes after them.", "structure": {"cell": {"a": 6.79, "b": 11.581, "c": 7.767, "beta": 107.14}, "sites": [["K", "4g", 0, 0.1703, 0], ["Ce", "4h", 0, 0.3336, 0.5], ["V", "2c", 0, 0, 0.5], ["S", "4i", 0.2413, 0, 0.3059], ["S", "8j", 0.2229, 0.1563, 0.696]], "relaxed_in": "r²SCAN+rVV10", "starting_structure": "a calculated one from the Alexandria database"}, "values": {"electron_mass_mₑ": "over 50", "electron_masses_by_direction_mₑ": {"along b": 26, "along a": 48, "normal to the ab plane": "over 50"}, "electron_density_of_states_mass_mₑ": 16, "effective_density_of_conduction_states_at_300_K_per_cm3": 1.6e+21, "conduction_bottom_at": "zone-boundary point k = (0, 0, 0.5)", "distance_to_the_next_conduction_band_of_its_spin_eV": 0.0, "distance_to_the_conduction_bottom_of_the_other_spin_eV": 0.32, "hole_mass_mₑ": 23, "hole_masses_by_direction_mₑ": {"at 20° from a": 16, "along b": 31, "at 20° from the normal to the ab plane": 32}, "hole_density_of_states_mass_mₑ": 14, "effective_density_of_valence_states_at_300_K_per_cm3": 1.4e+21, "valence_top_at": "near k = (0.5, 0, −0.67)", "distance_to_the_next_valence_band_of_its_spin_eV": 0.0, "distance_to_the_valence_top_of_the_other_spin_eV": 1.23}, "ground_state": {"method": "r²SCAN+rVV10", "program": "dft", "energy_above_hull_meV_per_atom": 95, "magnetic_order": "ferromagnetic", "kind_of_order_is_decided_in_this_method": false}, "notes_on_the_results": {"notes": ["Electrons, whose edge lies at the zone-boundary point k = (0, 0, 0.5): 26.2 mₑ along b, 48.1 along a and 1100 normal to the ab plane, with a harmonic mean of 50. Their density-of-states mass, that of one band with both spins which would hold as many carriers as all their valleys do, is 16.2 mₑ. At the edge's own wavevector, the next band of its spin lies 0.09 eV higher. Among the states within 0.1 eV of the edge, that vertical distance falls to zero. The other spin's edge lies about 0.32 eV higher.", "HSE06 puts the conduction bottom at zone-boundary point k = (0, 1, 0), so the electrons' masses may differ from these.", "HSE06 puts the valence top near k = (0.67, 0, −0.33), so the holes' masses may differ from these.", "The real crystal may be a metal, without these band edges.", "The conduction band may be cerium's 4f, which r²SCAN misplaces.", "The remaining notes are on the crystal's structure and ground state.", "The magnetic order is undecided, since the lowest states are too close to rank with confidence."], "on_the_method": {"known_error": "We have no test on magnets or on bands as narrow as its electrons' and holes', whose masses depend strongly on the functional, and whose real carriers often hop as small polarons."}}, "run_times": {"this_property": ["r²SCAN+rVV10 single point with band energies, 5 runs (11 atoms, 192 k-points, spin-polarised): from 18 s (bands at 1 k-point) to 53 s (bands at 320 k-points) on 16 vCPUs (Intel Xeon), summing to 3.1 min.", "BoltzTraP2, band interpolation and Boltzmann transport (11 atoms, 21 bands, 235 irreducible k-points): 15 s on 4 vCPUs (Intel Xeon).", "Together these used 50 vCPU-minutes."]}}